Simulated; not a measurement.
{"formula": "LaSc3Ga4", "space_group": "Pmma", "property": "optical response and colour of a metal", "method": {"name": "r²SCAN", "program": "dft", "known_error": "In our tests on 21 metals, its reflectance near 633 nm missed the measured one by 4 percentage points in the median, but by 19 to 28 in copper, TiN and AuAl₂, and in an earlier test by 38 in VN."}, "notes": ["The spectrum is that of independent particles, without local fields or spin–orbit coupling. The free electrons' damping isn't calculated, but taken as 0.1 eV. The transitions between bands are smeared by 0.1 eV, and their lifetimes, which would smooth peaks and dips, are left out.", "A reflectance is a flat surface's at normal incidence, and the colour is that of its mirror reflection in daylight. They and ε are means over polarisations. The film is free-standing and has that mean ε, and the sunlight is AM1.5G. The sphere is far smaller than the wavelength, and a value for a range is a mean over photon energy.", "r²SCAN misplaces the f levels of La, so the transitions from or to them are unreliable.", "The lowest plasmon is taken as the first energy at which ε₁ rises through zero with an ε₂ under 2, or under 5 if that zero is sharp. The strongest peak of energy loss can lie far higher. Over 8 eV ε₁ often grazes zero, so the plasmon can be many eV wide, and another zero could have counted. Its energy hasn't been tested against measurement."], "values": {"unscreened_plasma_energy_of_free_electrons_eV": 3.13, "least_unscreened_plasma_energy_over_polarisations_eV": 2.96, "polarisation_of_plasmon_and_onset": "none, as they are those of the mean ε", "lowest_plasmon_eV": 13.7, "interband_onset_eV": null, "reflectance_percent": {"450 nm": 58, "550 nm": 57, "633 nm": 56, "650 nm": 57}, "permittivity_at_633_nm": {"ε1": 1.3, "ε2": 25}, "interband_ε2": {"0.5 eV": 43, "0.75 eV": 41, "1 eV": 33, "1.25 eV": 30, "1.5 eV": 27, "2 eV": 25, "3 eV": 14, "5 eV": 8.0}, "colour_CIELAB": {"L*": 80, "a*": 0, "b*": -1, "C*": 1}, "sunlight_absorbed_by_an_opaque_piece_percent": 42, "daylight_through_a_10_nm_film_percent": 18, "width_of_hyperbolic_range_eV": 0.0, "absorption_of_a_small_sphere_in_water_um2_per_um3": {"400 to 700 nm": 13, "700 to 1350 nm": 4.6}, "mean_interband_ε2_from_800_to_2500_nm": 34}, "structure": {"cell": {"a": 9.786, "b": 6.648, "c": 5.097}, "sites": [["La", "2a", 0, 0, 0], ["Sc", "2b", 0, 0.5, 0], ["Sc", "2e", 0.25, 0, 0.4404], ["Sc", "2f", 0.25, 0.5, 0.3923], ["Ga", "4h", 0, 0.2833, 0.5], ["Ga", "4k", 0.25, 0.284, 0.8894]], "relaxed_in": "r²SCAN", "starting_structure": "a calculated one from the Alexandria database"}, "ground_state": {"method": "r²SCAN", "program": "dft", "energy_above_hull_meV_per_atom": 126, "magnetic_order": "none"}, "notes_on_the_results": {"notes": ["The free electrons' plasma energy is 3.13 eV (3.0 along a, 3.3 along b and 3.2 along c). The mean ε₁ first rises through zero at 0.55 eV, but with an ε₂ of 50 that is too damped to count as a plasmon. The lowest zero that is sharp, or has little loss, is the plasmon at 13.70 eV.", "Up to 8 eV, the mean ε₂ of the transitions between bands has a local peak of 9.5 at 5.5 eV. It is already over 1 at 0.3 eV, the lowest energy that is looked at, so no onset is given. A clear window, in which it stays under 1 just above the plasmon, is looked for only where the plasmon lies under 5 eV.", "At 633 nm, depending on the polarisation, it reflects 57% along a, 58% along b and 54% along c, a contrast of 4 points.", "The absorption of a small sphere of it in water has no strong, clear peak between 0.5 and 5 eV, but rises to 58 μm² per μm³ by 5 eV. The sphere's plasmon needs ε₁ near −3.5 and a small ε₂.", "From 0.43 eV to 1.02 eV, ε₁ is negative for one polarisation and positive for another, and that is the widest of several such stretches. But to count as hyperbolic it has to be larger in size than ε₂ in both, and no such range is 0.05 eV wide. Within that stretch it comes nearest at 0.54 eV, where ε is 14 + 61i along a, −0.86 + 40i along b and −14 + 50i along c."]}, "run_times": {"this_property": ["r²SCAN single point with independent-particle optics (16 atoms, 180 k-points, 90-point k-mesh for the optics, 247 bands, k·p interpolation between the k-points): 8.1 min on 4 vCPUs (Intel Xeon)."]}}